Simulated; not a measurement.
{"formula": "LaMg2Bi2", "space_group": "Cmcm", "property": "relaxed structure and formation energy", "method": {"name": "r²SCAN+rVV10", "program": "our DFT code"}, "notes": ["A learned potential took the relaxation's first steps, and DFT finished it. No distortion of lower symmetry was looked for, except any that an order of spins or orbitals brings, so the crystal may be unstable against one.", "The values with spin–orbit coupling rest on a further run, with no atom moved. All the others leave it out. In our tests on six compounds, our DFT code and VASP differed by 0.01 eV per atom on average in the coupling's effect on the formation energy.", "The hull is built from a list of measured and predicted phases of these elements, in the same method. Most of those were relaxed by a learned potential and then loosely by DFT, which in a few left the potential's cell as it was.", "Without spin–orbit coupling, which lowers free atoms of Tl, Pb, Bi and Po, the cohesive energy is too high.", "The states at the Fermi level are averaged over about 0.1 eV.", "A label such as Mg1 counts that element's sites, in the structure's order.", "The formation energy is relative to double hcp La, hcp Mg and rhombohedral Bi."], "values": {"formation_energy_eV_per_atom": -0.607, "energy_above_hull_meV_per_atom": 78, "cohesive_energy_eV_per_atom": 3.2, "band_gap_eV": 0.0, "states_at_fermi_level_per_eV_per_atom": 0.29, "unenhanced_sommerfeld_coefficient_mJ_per_K2_per_mol_of_atoms": 0.68, "density_g_per_cm3": 7.11, "volume_Å3_per_atom": 28.29, "magnetic_order": "none", "formation_energy_with_spin_orbit_eV_per_atom": -0.595, "band_gap_with_spin_orbit_eV": 0.0, "states_at_fermi_level_with_spin_orbit_per_eV_per_atom": 0.29, "dimensions_of_bonding": 3, "is_polar": false, "nearest_neighbours_Å": {"Mg–Bi": 3.07, "Bi–Bi": 3.19, "La–Bi": 3.38}, "neighbours": {"La": "8 Bi (4 at 3.38, 2 at 3.43 and 2 at 3.44 Å) and 4 Mg (2 at 3.90 and 2 at 3.96 Å)", "Mg1": "2 Bi at 3.07 Å, 8 Mg (6 at 3.19 and 2 at 3.24 Å) and 2 La at 3.90 Å", "Mg2": "2 Bi at 3.12 Å, 8 Mg (2 at 3.14 and 6 at 3.19 Å) and 2 La at 3.96 Å", "Bi1": "4 Mg (2 at 3.07 and 2 at 3.12 Å) and 4 La at 3.38 Å", "Bi2": "4 Bi at 3.19 Å and 4 La (2 at 3.43 and 2 at 3.44 Å)"}, "lowest_mixture_of_other_formulas": [{"formula": "LaMg3Bi3", "space_group": "R-3", "share_of_atoms": 0.7, "formation_energy_eV_per_atom": -0.604, "structure_is_by_analogy": true}, {"formula": "LaBi", "space_group": "Fm-3m", "share_of_atoms": 0.2, "formation_energy_eV_per_atom": -1.305, "structure_is_from": "the Materials Project"}, {"formula": "Mg", "share_of_atoms": 0.1}], "energy_above_that_mixture_meV_per_atom": 78}, "structure": {"cell": {"a": 4.513, "b": 27.728, "c": 4.521}, "sites": [["La", "4c", 0, 0.1566, 0.25], ["Mg", "4c", 0, 0.5418, 0.25], ["Mg", "4c", 0, 0.9607, 0.25], ["Bi", "4c", 0, 0.383, 0.25], ["Bi", "4c", 0, 0.7503, 0.25]], "relaxed_in": "r²SCAN+rVV10", "before_relaxation": {"source": "a calculated one from the Alexandria database", "space_group": "Cmcm", "cell": {"a": 4.567, "b": 27.607, "c": 4.583}, "sites": [["La", "4c", 0, 0.1558, 0.25], ["Mg", "4c", 0, 0.5413, 0.25], ["Mg", "4c", 0, 0.961, 0.25], ["Bi", "4c", 0, 0.3813, 0.25], ["Bi", "4c", 0, 0.7501, 0.25]]}}, "notes_on_the_results": {"notes": ["Another structure of this formula, one from Alexandria in space group P-3m1, lies 35 meV per atom below the crystal. That structure has a formation energy of −0.641 eV per atom and 30.6 Å³ per atom, and is listed with 5 atoms in its primitive cell. On its own mesh of k-points, that structure's gap is zero in r²SCAN+rVV10.", "No lower state came from starting with parallel or opposed spins.", "Its electrons could fill whole bands, but these overlap the next by at least 1.46 eV."], "on_the_method": {"known_error": "On compounds with a large volume per atom in our tests, it missed measured formation enthalpies by 0.06 eV per atom and volumes by 1.7% on average. Its competing phases and elements may have used any of our builds. Put on one zero, their energies agreed within 0.13 meV per atom in nine of ten, but about one magnetic run in fifty ended in another state."}}, "run_times": {"relaxation_and_ground_state": ["The learned potential PET-MAD, first guess at the structure, which DFT may not use (10 atoms): 13 s on 4 vCPUs (AMD EPYC).", "Our DFT code, r²SCAN+rVV10 single point, 4 runs (10 atoms): from 12 s (120 k-points, light settings) to 31 s (30 k-points, spin-polarised) on 4 vCPUs (Intel Xeon), summing to 73 s.", "Our DFT code, r²SCAN+rVV10 single point, 8 runs: from 6 s (10 atoms, 120 k-points, spin-polarised, light settings) to 39 s (20 atoms, 100 k-points, spin-polarised, light settings) on 16 vCPUs, summing to 95 s.", "Our DFT code, r²SCAN+rVV10 relaxation, 2 runs (10 atoms): 11 s (160 k-points, 5 steps) and 25 s (432 k-points, 4 steps) on 16 vCPUs.", "Our DFT code, r²SCAN+rVV10 single point with band energies (10 atoms, 243 k-points, bands at 166 k-points): 10 s on 16 vCPUs (AMD EPYC).", "Our DFT code, r²SCAN+rVV10 single point with density of states (10 atoms, 100 k-points, 800-point k-mesh for the density of states): 9 s on 16 vCPUs (AMD EPYC).", "Our DFT code, r²SCAN+rVV10+SOC single point with density of states (10 atoms, 100 k-points, 800-point k-mesh for the density of states): 33 s on 16 vCPUs (Intel Xeon).", "Together these used 55 vCPU-minutes."]}}